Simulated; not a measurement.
{"formula": "C12H14Cl2I4N2Pb", "space_group": "P2_1/c", "property": "Bader charges", "method": {"name": "r²SCAN+rVV10, with Bader's analysis of the density", "program": "our DFT code", "known_error": "In our tests on over 100 crystals, our DFT code's and VASP's mean charges of an element differed by 0.01 e in the median, and by about 0.3 e at most, in perchlorates, where our DFT code's match a calculation with all the electrons."}, "notes": ["Sites are numbered by element in the order of the structure's list, and are given only where an element's atoms differ by 0.05 e or more.", "A Bader charge is not an oxidation state: in a salt it's usually smaller, and in an alloy it also counts how the atoms share the space.", "Our own script averages the atoms' charges, and gives any maximum of the density on a bond between two like atoms of a non-metal or metalloid to those atoms.", "The values leave out spin–orbit coupling.", "The remaining notes are on the crystal's structure and ground state.", "Without spin–orbit coupling, the gap in r²SCAN+rVV10 of a halide of Tl or Pb is typically about 10% too narrow.", "With spin–orbit coupling a gap in r²SCAN+rVV10 is usually too narrow, so it needn't be nearer the real one than the gap without."], "caution": "The crystal's structure or ground state is in some doubt; see the notes after the results.", "structure": {"cell": {"a": 15.25, "b": 8.019, "c": 9.043, "beta": 99.7}, "sites": [["N", "4e", 0.1854, -0.0057, 0.4649], ["H", "4e", 0.1355, 0.0622, 0.5013], ["H", "4e", 0.1729, 0.6309, 0.9834], ["H", "4e", 0.1816, 0.0087, 0.3504], ["H", "4e", 0.2404, 0.5438, 0.2577], ["H", "4e", 0.3213, 0.1267, 0.3507], ["H", "4e", 0.3918, 0.0089, 0.8968], ["H", "4e", 0.4732, 0.1824, 0.4913], ["Pb", "2a", 0, 0, 0], ["C", "4e", 0.2735, 0.0378, 0.5469], ["C", "4e", 0.2913, 0.0059, 0.6996], ["C", "4e", 0.3369, 0.1027, 0.4702], ["C", "4e", 0.3761, 0.0358, 0.7779], ["C", "4e", 0.4218, 0.1335, 0.5484], ["C", "4e", 0.4406, 0.0973, 0.7006], ["I", "4e", 0.0401, 0.1692, 0.6961], ["I", "4e", 0.208, 0.5731, 0.5798], ["Cl", "4e", 0.4512, 0.6236, 0.7052]], "relaxed_in": "r²SCAN+rVV10", "starting_structure": "a measured one from the Crystallography Open Database"}, "values": {"mean_charges_e": {"N": -1.16, "H": 0.26, "Pb": 1.01, "C": 0.06, "I": -0.61, "Cl": -0.25}, "charges_of_unlike_sites_e": {"H1": 0.47, "H2": 0.47, "H3": 0.47, "H4": 0.1, "H5": 0.09, "H6": 0.09, "H7": 0.1, "C1": 0.24, "C2": 0.0, "C3": 0.01, "C4": 0.03, "C5": 0.02, "C6": 0.04}, "mean_basin_volumes_Å3": {"N": 13.6, "H": 5.2, "Pb": 26.3, "C": 11.2, "I": 53.0, "Cl": 31.8}}, "ground_state": {"method": "r²SCAN+rVV10", "program": "our DFT code", "energy_above_hull_meV_per_atom": 164, "magnetic_order": "none"}, "notes_on_the_results": {"notes": ["The remaining notes are on the crystal's structure and ground state.", "The ground state's band edges weren't searched for again with spin–orbit coupling, so its gap with that may be too wide."]}, "run_times": {"this_property": ["Our DFT code, r²SCAN+rVV10 single point with Bader charges (70 atoms, 36 k-points): 52 s on 16 vCPUs (AMD EPYC)."]}}